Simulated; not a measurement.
{"material": "amorphous In₅₄Sn₂₅Zn₂₁ oxide", "nominal_atomic_percent": {"In": 21.43, "O": 60.32, "Sn": 9.92, "Zn": 8.33}, "how_its_cells_were_made": "The learned potential PET-MAD-S 1.6 cooled 6 melts of about 101 atoms (starting temperature 3300 to 4200 K) at 82 to 230 K/ps, with its pressure corrected to DFT's, to 45% of their starting temperature, and then to 300 K in a few ps. VASP, in r²SCAN+rVV10 without spin, then relaxed each glass's atoms and volume at 0 K. Springs kept the hot anions from pairing. So fast a quench leaves more disorder than a real glass has, and the composition may really crystallise or unmix.", "cell": "Number 6 of 6. One cell's values scatter about the glass's.", "atoms_in_the_cell": {"In": 22, "O": 61, "Sn": 10, "Zn": 8}, "structure": {"method": "A learned potential's quench, last relaxed in r²SCAN+rVV10 by our DFT code.", "cubic_cell_side_angstrom": 10.884, "positions_angstrom": {"In": [[9.11, 10.36, 8.48], [5.84, 1.47, 5.7], [10.84, 2.04, 10.38], [2.92, 2.85, 4.87], [5.79, 3.82, 8.2], [5.2, 1.28, 2.25], [10.51, 4.22, 2.68], [3.9, 4.32, 1.59], [6.28, 9.48, 0.18], [10.65, 1.8, 6.29], [4.45, 6.49, 9.33], [10.78, 8.73, 5.98], [8.29, 10.84, 4.81], [3.44, 9.39, 9.5], [7.82, 4.38, 0.36], [9.29, 7.27, 0.26], [5.11, 5.53, 5.43], [6.19, 9.16, 7.65], [1.08, 1.08, 2.72], [0.53, 9.91, 10.81], [2.8, 0.57, 7.23], [8.68, 6.54, 3.79]], "O": [[9.42, 8.43, 4.41], [9.44, 0.13, 3.11], [4.21, 9.85, 7.45], [1.8, 4.69, 2.21], [4.17, 4.05, 6.73], [4.64, 0.06, 10.43], [1.93, 7.59, 2.48], [2.03, 0.06, 9.2], [2.24, 4.78, 5.21], [5.29, 8.36, 9.52], [2.38, 8.97, 0.4], [9.6, 3.66, 10.21], [10.14, 8.83, 1.14], [1.18, 10.0, 3.26], [3.97, 6.3, 0.64], [6.66, 7.23, 3.66], [8.07, 8.36, 7.71], [3.33, 0.42, 2.43], [6.12, 5.95, 8.15], [10.57, 9.04, 9.13], [4.29, 2.5, 0.7], [6.49, 1.87, 7.57], [4.97, 7.46, 6.23], [1.26, 5.08, 8.06], [9.94, 1.49, 8.37], [0.53, 6.58, 10.44], [4.18, 6.0, 3.52], [8.75, 6.01, 9.62], [2.77, 7.64, 8.33], [9.78, 10.53, 6.36], [6.84, 0.17, 1.34], [8.65, 1.93, 5.59], [9.19, 5.68, 1.66], [4.87, 8.79, 1.85], [1.39, 0.86, 0.65], [6.33, 3.82, 5.17], [6.56, 10.08, 5.7], [0.0, 5.81, 4.11], [0.92, 2.28, 4.35], [8.06, 6.01, 5.78], [1.68, 7.25, 5.5], [7.15, 7.64, 0.75], [9.54, 0.41, 10.83], [4.39, 3.12, 3.31], [1.75, 3.0, 9.94], [10.28, 3.93, 6.25], [1.71, 2.36, 6.93], [10.4, 2.36, 1.76], [7.99, 4.23, 7.65], [4.06, 4.52, 9.41], [1.66, 9.76, 6.5], [6.12, 4.96, 1.66], [10.41, 6.94, 7.16], [7.13, 10.44, 9.19], [3.84, 1.14, 5.51], [3.8, 9.0, 4.41], [3.89, 1.96, 8.61], [8.61, 4.33, 3.74], [6.85, 3.01, 9.88], [7.57, 2.76, 1.69], [6.63, 1.24, 3.82]], "Sn": [[5.6, 6.91, 1.95], [3.17, 8.44, 6.28], [3.0, 9.34, 2.57], [8.33, 3.92, 5.68], [8.1, 6.37, 7.76], [8.6, 1.1, 1.61], [3.07, 1.43, 10.44], [2.69, 3.65, 8.21], [2.11, 6.09, 3.69], [0.57, 5.49, 6.17]], "Zn": [[10.75, 5.01, 9.55], [5.97, 1.2, 9.39], [8.45, 2.68, 8.71], [10.37, 9.19, 2.95], [0.81, 7.47, 8.69], [2.05, 6.95, 0.65], [6.68, 3.6, 3.21], [5.72, 8.65, 4.6]]}}, "density": {"method": "The volume that VASP's r²SCAN+rVV10 gave after the learned potential's quench.", "known_error": "It was 4% from the measured density (root mean square) in 45 oxide glasses and dense films.", "g_per_cm3": 6.71}, "thermal_conductivity": {"method": "Calculated by the harmonic theory of Allen and Feldman, in r²SCAN+rVV10 without spin, by our plane-wave PAW DFT code. That relaxed the cell's atoms again at its volume, to 0.003 eV/Å, and found its force constants by perturbation theory, at 500 eV and Γ. They were interpolated to 4×4×4 wavevectors, with the long-ranged forces of the Born charges. A mode's diffusivity sums its couplings to the others by the heat flux, and we gave that sum's delta function a Gaussian's standard deviation of 0.99 meV, which is four spacings of the lower half of the modes. The modes have Bose–Einstein statistics, and the structure is frozen at every temperature. Anharmonicity, the long free paths of sound waves, any electrons' heat and a film's interfaces are left out.", "known_error": "It usually reads low, and it failed its check on films. For about 55 bulk oxide glasses at room temperature, it gave a median 0.8 of the measured value, and 0.65 to 1.1 for eight in ten. About a quarter of those were measured as diffusivities, which we multiplied by our own heat capacities. For 19 oxide and nitride films the median was 0.8 too, but that range was 0.5 to 1.6, and it predicted the changes between one laboratory's films no better than assuming none. In–Zn and In–Ga–Zn oxides read 0.45 to 0.75, and no oxide of Hf or Zr could be checked. Other temperatures are nearly unchecked, and the cold values can be much lower still, as Si₃N₄'s was at 100 K.", "cautions": ["Some of these results are doubtful; see the notes after them."], "at_300_k_w_per_m_k": 0.789, "along_x_y_and_z_at_300_k_w_per_m_k": [0.791, 0.824, 0.751], "by_temperature_w_per_m_k": {"100 K": 0.448, "150 K": 0.586, "200 K": 0.681, "250 K": 0.745, "300 K": 0.789, "400 K": 0.841, "500 K": 0.869, "600 K": 0.886}, "notes_on_the_results": {"cautions": ["In this cell, some interpolated modes away from Γ are imaginary, and are left out."]}}, "dielectric_response": {"method": "Perturbation theory in r²SCAN+rVV10 by our DFT code, on a shifted 2×2×2 mesh, with the ions' part from the harmonic modes at Γ. One soft mode can dominate that part in a cell.", "known_error": "These weren't themselves checked against measurements. In 356 oxide cells both constants were a median 2% above those of a method in VASP, whose static constant erred by about 25% against measured oxides. That one was 1.6 to 1.8 times too high for five of nine films with much La or Zr, and only 0.4 to 0.6 of the four highest measured constants, those of Nb₂O₅, SrTa₂O₆, LaLuO₃ and a bismuth borate.", "electronic_dielectric_constant": 4.49, "static_dielectric_constant": 19.4, "mean_born_charges_e": {"In": 3.32, "O": -2.14, "Sn": 4.02, "Zn": 2.18}}, "notes_on_the_results": {"remarks": ["3 of the 6 melts showed Bragg peaks at first, and ended amorphous only when cooled again, faster."]}, "run_times": ["r²SCAN+rVV10 relaxation, perturbation theory with a field and Allen–Feldman sums in our DFT code (101 atoms): 654 s on 16 vCPUs (AMD EPYC)."]}